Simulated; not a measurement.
{"reaction": "HfH4 + NH3 → HfH3(NH2) + H2", "what": "Exchange of H in hafnium tetrahydride with NH3, in the gas", "ligands": {"NH2": "amido"}, "about": "Each species is calculated as one uncharged molecule in vacuum, in its lowest form found, whatever its form in a real solid, liquid or vapour. Molecules are chosen to fill series, and some have never been made.", "series": ["Exchange of H in MH4 with NH3, in the gas", "Exchange of X in HfX4 with NH3, in the gas", "Exchange of H in HfH4 with a co-reactant, in the gas"], "method": {"program": "The DFT code, in Gaussian basis sets, with all electrons and scalar relativity (X2C).", "structures": "Shapes, conformers and spins were searched with the learned potential OrbMol-v2. The lowest few of each spin were then relaxed in PBE0-D3(BJ), which also gave the harmonic vibrations. That used x2c-TZVPPall on C and H, and the energies' basis on other atoms.", "energies": "Single points on those structures, each with a search for lower electronic states, in x2c-TZVPPall (quadruple zeta from K on) with added diffuse functions, and with no counterpoise correction. Open shells are unrestricted, and so is a singlet where that lowers it. Each species has the spin that is lowest in ωB97M-V, which is the main method. ωB97M(2) is a double hybrid.", "CCSD(T)": "On restricted Hartree–Fock orbitals, in x2c-TZVPPall, plus MP2's change on going to x2c-QZVPPall with added diffuse functions. Hf to Hg instead have cc-pwCVTZ-PP and cc-pwCVQZ-PP, with core potentials. The valence is correlated, with any shells just under it, and the rest is frozen. It isn't extrapolated to a complete basis.", "thermal_terms": "An ideal gas at 1 bar, of rigid rotors with PBE0-D3(BJ)'s unscaled harmonic vibrations. The entropy of modes under about 100 cm⁻¹ is damped by Grimme's formula. Only one conformer counts, so entropies and free energies of floppy molecules are rough. All the methods share these terms, and the spin–orbit shift.", "charges_and_bond_orders": "Intrinsic charges and spin populations come from the DFT code's own form of intrinsic atomic orbitals, and bond orders are Wiberg–Mayer indices in similar orbitals.", "spin_orbit_coupling": "Its shift is that of self-consistent two-component PBE0, in a triple-zeta basis with spin–orbit core potentials on heavy atoms. A light degenerate radical has its first-order lowering instead, and a free F, Cl or Br atom has its hydride's shift plus that lowering (an atom's from the DFT code's built-in PBE atom)."}, "check_against_measurements": "This reaction counts as unchecked, as the check had too few cases like it. On 30 measured exchange enthalpies (nearly all the mean, per ligand, of replacing all of a centre's halides, methyls or hydrides with HF or water), ωB97M-V is off by a mean of 5 kJ/mol (11%), and passes the marks that were set beforehand.", "check_of_the_search": "Of 139 random reactions that were searched again, with 2.5 times the effort and other random starts, 0 of 263 species and 2 of 32 saddles came out over 4 kJ/mol lower. The largest fall in a barrier was 41 kJ/mol (13%). The reaction enthalpies moved by a mean of 0.1 kJ/mol (0.04%). That leaves out 1 whose repeat hadn't ended.", "products_less_reactants": {"enthalpy_at_298_K_kJ_per_mol": {"ωB97M-V": -132.7, "PBE0-D3(BJ)": -131.7, "r²SCAN-D4": -143.2, "ωB97M(2)": -138.4, "CCSD(T)": -140.5}, "agreement": "The 5 values agree on its sign. They span 11 kJ/mol, or 9% of ωB97M-V's.", "its_parts_kJ_per_mol": {"ωB97M-V electronic energy": -120.7, "spin–orbit shift": 0.3, "PBE0-D3(BJ) zero-point energy": -15.7, "heating to 298 K": 3.4}, "PBE0-D3(BJ)_entropy_at_298_K_J_per_mol_K": 0, "ωB97M-V_Gibbs_energy_at_1_bar_kJ_per_mol": {"298 K": -133, "500 K": -133, "700 K": -134}, "D3(BJ)_dispersion's_part_of_PBE0's_value_kJ_per_mol": -2.4}, "barrier": {"path": "One step, in the reactant's spin, in which one molecule of the co-reactant binds to the centre, and passes a hydrogen to the leaving ligand's donor atom. No other mechanism was searched, and one may be faster. Any complex of the two reactants isn't calculated here. Where a Lewis acid meets a base such as NH3 or H2O, the barrier from their complex can be higher by 100 kJ/mol or more.", "search": "It's the lowest found in 16 tries with the learned potential OrbMol-v2, refined in PBE0-D3(BJ). It was followed downhill to both sides in PBE0-D3(BJ) too.", "check_against_measurements": "This kind of step is unchecked, as the check had no such case. A check on 9 measured activation energies (of β-hydride elimination from alkyls of B, Al and Ga, and of the decay of SiH4, Si2H6 and GeH4) missed its marks, as only 5 gave a saddle in PBE0. With ωB97M-V added for such saddles, 9 of the same cases give one, and ωB97M-V is off by a mean of 10 kJ/mol (6.3%), and most on Si2H6, whose saddle lies under its products. Its changes between like molecules are 83% off, and too few are clear for a verdict.", "notes": ["The saddle lies below the separate reactants, which first bind to each other."], "from_the_separate_reactants_to_the_saddle_without_tunnelling": {"enthalpy_at_298_K_kJ_per_mol": {"ωB97M-V": -18.1, "PBE0-D3(BJ)": -33.4, "r²SCAN-D4": -41.5, "ωB97M(2)": -23.9, "CCSD(T)": -21.6}, "agreement": "The 5 values agree on its sign. They span 23 kJ/mol, or 129% of ωB97M-V's.", "its_parts_kJ_per_mol": {"ωB97M-V electronic energy": -12.2, "spin–orbit shift": 0.5, "PBE0-D3(BJ) zero-point energy": -1.0, "heating to 298 K": -5.4}, "PBE0-D3(BJ)_entropy_at_298_K_J_per_mol_K": -120, "ωB97M-V_Gibbs_energy_at_1_bar_kJ_per_mol": {"298 K": 18, "500 K": 42, "700 K": 65}, "D3(BJ)_dispersion's_part_of_PBE0's_value_kJ_per_mol": -5.7}, "saddle_in_PBE0-D3(BJ)": {"imaginary_wavenumber_cm⁻¹": 1242, "breaking": [{"bond": "N–H", "length_Å": 1.3, "order": 0.41}, {"bond": "Hf–H", "length_Å": 1.983, "order": 0.43}], "forming": [{"bond": "H–H", "length_Å": 1.076, "order": 0.37}, {"bond": "Hf–N", "length_Å": 2.159, "order": 0.69}], "moving_hydrogen's_intrinsic_charge_e": 0.21, "centre's_intrinsic_charge_e": 1.25, "atoms_Å": "Hf 0.000 0.000 0.000; H 1.319 -1.250 0.255; H 0.132 -0.244 -1.816; H 1.298 0.786 1.276; H -1.620 -0.555 0.705; N -0.025 2.159 0.016; H 0.722 1.631 0.939; H 0.614 2.834 -0.380; H -0.896 2.620 0.250"}}, "rates": {"method": "Transition-state theory for this one path, with no tunnelling or recrossing, for a free precursor molecule in 100 Pa of the co-reactant. It's capped where the step or its reverse would outrun the collisions of hard spheres 5 Å across. Where the two bind by over about 90 kJ/mol, most of the precursor can be held as their complex, and reacts more slowly than this. It's the forward rate alone, in the high-pressure limit, so a small molecule at a reactor's pressure can be far slower, and a surface far faster. The rates aren't checked against measurements, and an error of 10 kJ/mol changes one 8-fold at 300 °C. The methods share their entropies, whose error can be tenfold too, and isn't in the spread.", "200 °C": {"log10_of_the_rate_per_s": {"ωB97M-V": 5.7, "PBE0-D3(BJ)": 7.0, "r²SCAN-D4": 7.0, "ωB97M(2)": 6.4, "CCSD(T)": 6.1}, "spread_across_methods_in_powers_of_ten": 1.2, "at the cap that the reactants' meeting sets": ["PBE0-D3(BJ)", "r²SCAN-D4"], "in_ωB97M-V": {"set_by": "the saddle", "ΔH_kJ_per_mol": -18, "log10_of_the_prefactor_of_exp(−ΔH/RT)_per_s": 3.8}}, "300 °C": {"log10_of_the_rate_per_s": {"ωB97M-V": 5.5, "PBE0-D3(BJ)": 6.9, "r²SCAN-D4": 6.9, "ωB97M(2)": 6.0, "CCSD(T)": 5.8}, "spread_across_methods_in_powers_of_ten": 1.5, "at the cap that the reactants' meeting sets": ["r²SCAN-D4"], "in_ωB97M-V": {"set_by": "the saddle", "ΔH_kJ_per_mol": -17, "log10_of_the_prefactor_of_exp(−ΔH/RT)_per_s": 3.9}}, "400 °C": {"log10_of_the_rate_per_s": {"ωB97M-V": 5.3, "PBE0-D3(BJ)": 6.5, "r²SCAN-D4": 6.9, "ωB97M(2)": 5.8, "CCSD(T)": 5.6}, "spread_across_methods_in_powers_of_ten": 1.6, "at the cap that the reactants' meeting sets": ["r²SCAN-D4"], "in_ωB97M-V": {"set_by": "the saddle", "ΔH_kJ_per_mol": -16, "log10_of_the_prefactor_of_exp(−ΔH/RT)_per_s": 4.1}}}, "species": [{"species": "HfH4", "name": "hafnium tetrahydride", "formula": "H4Hf", "spin": "singlet", "starts_relaxed": {"by the learned potential": 16, "by DFT, until clearly higher": 3}, "in_PBE0-D3(BJ)": {"bonds_to_the_centre": [{"ligand": "H", "count": 4, "distances_Å": {"Hf–H": 1.832}, "bond_order": 0.89, "relaxed_force_constant_N_per_m": 176, "ligand's_intrinsic_charge_e": -0.34}], "angles_degrees": {"H–Hf–H": [109, 110]}, "centre's_charge_e": {"intrinsic": 1.37, "Bader": 2.27}, "dipole_moment_D": 0.01, "highest_filled_level_eV": -8.49, "orbital_gap_eV": 6.45, "zero_point_energy_kJ_per_mol": 59.6, "entropy_at_298_K_J_per_mol_K": 239, "strongest_harmonic_infrared_bands_[cm⁻¹,km/mol]": [[553, 553], [1724, 1518]], "atoms_Å": "Hf 0.000 0.000 0.000; H 0.444 -1.777 0.048; H 0.053 0.595 -1.732; H 1.189 0.958 1.012; H -1.690 0.227 0.670"}}, {"species": "NH3", "name": "ammonia", "formula": "H3N", "smiles": "N", "spin": "singlet"}, {"species": "HfH3(NH2)", "name": "amidotrihydridohafnium", "formula": "H5HfN", "spin": "singlet", "starts_relaxed": {"by the learned potential": 24, "by DFT, until clearly higher": 3}, "in_PBE0-D3(BJ)": {"bonds_to_the_centre": [{"ligand": "H", "count": 3, "distances_Å": {"Hf–H": 1.848}, "bond_order": 0.86, "relaxed_force_constant_N_per_m": 166, "ligand's_intrinsic_charge_e": -0.36}, {"ligand": "NH2", "count": 1, "distances_Å": {"Hf–N": 1.981}, "bond_order": 1.19, "relaxed_force_constant_N_per_m": 362, "ligand's_intrinsic_charge_e": -0.28}], "angles_degrees": {"H–Hf–H": [110, 113], "H–Hf–N": [106, 109]}, "centre's_charge_e": {"intrinsic": 1.36, "Bader": 2.32}, "dipole_moment_D": 2.06, "highest_filled_level_eV": -7.9, "orbital_gap_eV": 6.41, "zero_point_energy_kJ_per_mol": 108.2, "entropy_at_298_K_J_per_mol_K": 301, "strongest_harmonic_infrared_bands_[cm⁻¹,km/mol]": [[480, 193], [652, 81], [691, 247], [1688, 1007], [1735, 160]], "atoms_Å": "Hf 0.000 0.000 0.000; H 0.380 -1.745 -0.477; H -0.605 1.033 -1.408; H 1.487 0.784 0.754; N -1.375 -0.011 1.427; H -1.531 -0.759 2.091; H -2.054 0.720 1.595"}}, {"species": "H2", "name": "hydrogen", "formula": "H2", "smiles": "[H][H]", "spin": "singlet"}], "run_times": ["search over shapes, conformers and spins, with the learned potential OrbMol-v2, 4 runs (2 to 7 atoms): 10 to 27 s each on 4 vCPUs (AMD EPYC).", "PBE0-D3(BJ) relaxations and vibrations, in the DFT code, 4 runs (2 to 7 atoms): 3 to 293 s each on 4 vCPUs (AMD EPYC).", "single points in four functionals, with PBE0's charges and bond orders, in the DFT code, 5 runs (2 to 9 atoms): 10 to 84 s each on 4 vCPUs (AMD EPYC).", "PBE0 single points without and with spin–orbit coupling, in the DFT code, 5 runs (2 to 9 atoms): 3 to 8 s each on 4 vCPUs (AMD EPYC).", "CCSD(T) in a triple-zeta basis, and MP2 in a quadruple-zeta one, in the DFT code, 3 runs (5 to 9 atoms): 12 to 32 s each on 8 vCPUs (AMD EPYC).", "CCSD(T) in a triple-zeta basis, and MP2 in a quadruple-zeta one, in the DFT code, 2 runs (2 to 4 atoms): 3 s each on 4 vCPUs (AMD EPYC).", "search for the saddle point, with the learned potential OrbMol-v2 (9 atoms): 61 s on 4 vCPUs (AMD EPYC).", "PBE0-D3(BJ) saddle search and vibrations, in the DFT code (9 atoms): 502 s on 4 vCPUs (AMD EPYC)."]}